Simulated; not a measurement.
{"formula": "Nb6RuAl", "space_group": "Pm-3", "property": "plasma frequency and Fermi velocity", "method": {"name": "r²SCAN", "program": "The DFT code and BoltzTraP2 26.3.1", "known_error": "In our tests on 28 metals, its plasma frequencies missed the measured ones by 13% in the median and were mostly too high, most of all in the magnets Fe and FeSn, at 1.7 and 2.6 times the measured."}, "notes": ["BoltzTraP2 interpolated the bands from 238 irreducible k-points. The sums over the Fermi surface are at 300 K, without spin–orbit coupling. The plasma frequency is Drude's, unscreened. All electrons are taken to have one mean free path λ, which isn't calculated. Correlations that make electrons heavier are left out."], "structure": {"cell": {"a": 5.157}, "sites": [["Nb", "6f", 0.2456, 0, 0.5], ["Ru", "1a", 0, 0, 0], ["Al", "1b", 0.5, 0.5, 0.5]], "relaxed_in": "r²SCAN", "starting_structure": "a calculated one from the Alexandria database"}, "values": {"plasma_frequency_eV": 3.52, "rms_fermi_velocity_1e5_m_per_s": 3.35, "resistivity_times_mean_free_path_1e-16_ohm_m2": 14.2}, "ground_state": {"method": "r²SCAN", "program": "dft", "energy_above_hull_meV_per_atom": 0, "magnetic_order": "none"}, "notes_on_the_results": {"notes": ["On their own k-mesh, these sums have 0.73 states per eV and atom at the Fermi level."]}, "run_times": {"this_property": ["r²SCAN single point with band energies, 2 runs (8 atoms, 432 k-points): 10 s (bands at 45 k-points) and 10 s (bands at 90 k-points) on 4 vCPUs (AMD EPYC).", "r²SCAN single point with band energies, 3 runs (8 atoms, 432 k-points): from 9 s (bands at 238 k-points) to 13 s (bands at 320 k-points) on 16 vCPUs (AMD EPYC), summing to 34 s.", "BoltzTraP2, band interpolation and Boltzmann transport, 3 runs (8 atoms, 5 bands): from 2 s (90 irreducible k-points) to 4 s (45 irreducible k-points) on 4 vCPUs (AMD EPYC), summing to 9 s.", "Together these used 11 vCPU-minutes."]}}